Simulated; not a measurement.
{"subject": "A step of wet etching: the In–P bond of In(OH)₂(H₂O)–PH₂, attacked in water by H₂SO₄, with 3 further water molecules", "context": "The cluster is a free molecule that stands for one site of InP, with no lattice to hold it. A metal starts with at most four neighbours here, fewer than it has in many solids, and so may react far more easily than its film. Its levels include its uptake of water, which is taken to be fast, so they aren't like for like with a nonmetal's. It can take up only the case's own few waters, which it shares with any second metal, so it may still have too few. The etchant is met in hot sulfuric acid. Clusters and etchants are crossed systematically, so this needn't be a workable etch, and one step's rate isn't a film's etch rate.", "cluster_smiles": "[OH][In:1]([OH])(<-[OH2])[PH2:2]", "etchant_smiles": "[OH:3]S(O)(=O)=O", "numbered_atoms": "1 is the centre, 2 leaves it, and 3 or an atom like it attacks. Protons on N, O, S and halogens are free to move, so the names are of the starting forms.", "total_charge": 0, "method": {"search": "A learned potential (OrbMol-v2), with a correction for the solvent that we fitted to DFT, searched at random for the complexes, intermediates and saddles, with protons passing directly or by way of the other molecules. It kept only paths on which the named etchant breaks the named bond, though a water may bind the centre too, and which leave the cluster's other bonds whole. So an attack by another of the molecules, on another bond or on a capping group may be faster. Most of that search ran on a quicker network that we taught to copy the potential, which then refined the lowest. A second search tried more of the waters on each metal, and other ways of sharing them and their protons, at the minima and saddles of the likelier paths, and a third did so again at those that then seemed to decide the barrier. DFT converged those that seemed clearly lower, and ωB97M-V chose among them. B3LYP-D4 binds each of a metal's ligands about 10 kJ/mol more weakly than ωB97M-V. That, and its liking for H₃O⁺, were then allowed for in choosing those forms, the paths and the side wells. All structures are closed shells, so no path by way of radicals, or of the solid's own electrons and holes, was searched.", "structures_and_vibrations": "B3LYP-D4 in PySCF, in a C-PCM continuum of water with SMD's radii (but at least 2 Å for metals), then converged the lowest candidates, followed each saddle downhill to both its ends by relaxations in short steps, and gave the vibrations, by differences of its forces. Its basis is def2-SVP on H to F, and def2-TZVP on heavier atoms without the main groups' f functions, with diffuse functions on N, chalcogens and halogens. Every structure, vibration and energy here is from DFT or beyond. ", "energies": "Final energies are single points by PySCF, in the def2-TZVPD basis with density fitting, in SMD's continuum of water at 25 °C, with SMD18's radii for Br and I and at least 2 Å for each metal. Elements past Kr have def2's scalar-relativistic core potentials, and there is no other relativity, no spin–orbit coupling and no counterpoise correction. The second continuum is C-PCM, with 1.2 times the van der Waals radii (1.32 Å for H, and at least 2.4 Å for metals) and no surface tensions. The values in a vacuum are on the same structures. There most ions with two or more negative charges don't bind their last electrons, which only the basis holds in. CCSD(T) is a composite estimate of its basis limit in a vacuum, with ωB97M-V's solvation energy added: Hartree–Fock in quadruple zeta, MP2's correlation extrapolated from triple and quadruple zeta (both by PySCF), and Psi4's DLPNO-CCSD(T) less its local MP2 in triple zeta, with its normal cut-offs, but for a tight one on pairs and looser ones on triples. The bases are jun-cc-pV(n+d)Z for H, B to F and Al to Cl, cc-pwCVnZ for the d block, and aug-cc-pwCVnZ less its highest diffuse shell for the heavier p block, with core potentials from Cu on. The d block's outer cores and the heavier p block's d shells are correlated, and other cores are frozen. On 14 small reactions of ours, the local approximation was 0.014 eV (0.6% of their mean size) from canonical CCSD(T) on average, and at most 0.04 eV (3%), and bound every complex a little too weakly.", "charges_and_bond_orders": "Charges, Wiberg's bond orders (both in intrinsic atomic orbitals) and frontier levels are ωB97M-V's in SMD. Atoms are numbered by their lines in that point's own structure, and angles are in degrees.", "free_energies": "A free energy adds to each method's energy the zero-point and thermal terms of a rigid rotor and harmonic oscillator, with Grimme's free-rotor entropy for soft modes, at 1 mol/L. Each state is the lowest arrangement that was found for it, with no symmetry number or entropy of conformers, so values are for one bond. Changes of conformer and of hydrogen bonds, the moves of protons away from an intermediate's centre or within the reactants' and products' complexes, and a metal's uptake of water are all taken to be fast.", "barriers_and_rates": "The barrier is the largest rise in free energy along the path, from the separate reactants, their complex, or any intermediate that is reached before that rise's top. B3LYP-D4, with estimated thermal terms, judges which minima off the path are so reached. But where such a minimum seemed deep enough to raise the barrier, and its way in lay within about 30 kJ/mol of that top, ωB97M-V at 25 °C settles it for all methods. Every method's barrier is along the path that is lowest by ωB97M-V, which needn't be its own lowest. Rates are Eyring's, with no tunnelling or recrossing. The continuum is that of pure water at 25 °C at every temperature, which is a rough stand-in for a hot or concentrated bath, and its own entropy is counted in the energy. Bringing molecules together costs a gas's entropy here, so a barrier from the separate reactants probably grows too fast with temperature, by roughly 15 kJ/mol in 100 K, and these rates give no reliable activation energy."}, "known_errors": "These calculations missed their check against measurements, in every method. On 31 measured rates of molecules in water, ωB97M-V's barriers are 13 kJ/mol (17%) off on average, which is over a hundredfold in rate. It orders 49 of 53 clearly different pairs of molecules' rates rightly, but its differences are about as far off as the measured ones are large. Against 19 etch rates of Si, Ge and their compounds, each taken as one site's barrier, it's 27 kJ/mol (30%) off, and orders only 16 of 21 clear pairs rightly, so it doesn't predict selectivities. Its 22 activation energies are 30 kJ/mol (51%) too low on average. No molecule tested an oxidation, fluoride's attack on Si, or any bond of Si or Ge but Si–O, and nothing tested HfO₂, ZrO₂, a low-k film or any III–V compound but AlN. For metals, ωB97M-V's barriers are 15 kJ/mol (29%) too low on average for eight exchanges on dissolved Al and Ga. Against nine etch rates of metals' oxides they are 44 (54%) too low, and order only 8 of 14 clear pairs rightly. In our own tests, three new searches in place of the one, with an earlier and less thorough way of following them up, moved 102 barriers by 4 kJ/mol (6%) on average, 13 of them by over 10, and by at most 26. Converging and vibrating the structures again in a triple-zeta basis on every atom moved 21 smaller cases' barriers by 1.2 kJ/mol (1.4%) on average, and by at most 4. The forces leave out the grid's response. Adding it, on a finer grid, moved 34 structures' free energies by 0.3 kJ/mol on average (0.4% of a typical barrier), and by at most 3.", "separate_reactants": {"about": "The zero of every level is the cluster alone at 1 mol/L, and the etchant together with its waters at 1 mol/L, each in the continuum. That leaves out the coming together of HSO₄⁻ and H₃O⁺ from a dilute bath, whose free energy is +21 kJ/mol by ωB97M-V at 1 mol/L, from three waters round each. Its metal has taken up no more water there, so the other levels include any that it then binds.", "cluster": {"centre": "In2", "centre's_charge": 1.38, "centre's_neighbours": [{"atoms": "In2–P5", "group": "PH₂, which leaves", "length_ang": 2.504, "bond_order": 0.9, "charge": -0.27}, {"atoms": "In2–O1", "group": "OH", "length_ang": 2.073, "bond_order": 0.56, "charge": -1.01, "hydrogen_bonds_accepted": 0, "angle_from_the_leaving_atom": 126}, {"atoms": "In2–O3", "group": "OH", "length_ang": 2.071, "bond_order": 0.56, "charge": -1.01, "hydrogen_bonds_accepted": 0, "angle_from_the_leaving_atom": 129}, {"atoms": "In2–O4", "group": "OH₂", "length_ang": 2.327, "bond_order": 0.24, "charge": -0.73, "hydrogen_bonds_accepted": 0, "angle_from_the_leaving_atom": 102}], "highest_filled_eV": -9.118, "lowest_empty_eV": 0.24}, "etchant_with_its_waters": {"molecules": "HSO₄⁻ + H₃O⁺ + 2 H₂O", "highest_filled_eV": -10.471, "imaginary_modes_counted_as_real_per_cm": ["7i"]}}, "mechanism": "binding first: the metal takes a new group, beside its waters or in place of one, and the bond breaks afterwards", "lowest_path_found": [{"point": "the reactants' complex", "molecules": "InH₁₀PO₄²⁺ + SO₄²⁻ + 2 H₂O", "free_energy_at_25_C_kJ_per_mol": {"ωB97M-V": -84.4, "PBE0-D3(BJ)": -81.1, "r²SCAN-D4": -84.1, "LC-ωPBE-D3(BJ)": -79.8, "ωB97M-V in C-PCM": -86.7}, "energy_without_thermal_terms_by_ωB97M-V_kJ_per_mol": -167.3, "centre": "In2", "centre's_charge": 1.37, "centre's_neighbours": [{"atoms": "In2–P5", "group": "PH₂, which leaves", "length_ang": 2.489, "bond_order": 0.98, "charge": -0.21}, {"atoms": "In2–O1", "group": "OH₂", "length_ang": 2.315, "bond_order": 0.27, "charge": -0.74, "hydrogen_bonds_accepted": 0, "angle_from_the_leaving_atom": 104}, {"atoms": "In2–O3", "group": "OH₂", "length_ang": 2.29, "bond_order": 0.28, "charge": -0.73, "hydrogen_bonds_accepted": 0, "angle_from_the_leaving_atom": 105}, {"atoms": "In2–O4", "group": "OH₂", "length_ang": 2.179, "bond_order": 0.37, "charge": -0.75, "hydrogen_bonds_accepted": 0, "angle_from_the_leaving_atom": 127}, {"atoms": "In2–O13", "group": "OH₂", "length_ang": 2.226, "bond_order": 0.32, "charge": -0.74, "hydrogen_bonds_accepted": 0, "angle_from_the_leaving_atom": 127}]}, {"point": "saddle 1", "what": "Between the two ends of its descents, H27 moves from O6 to P5.", "unstable_mode_per_cm": "1088i", "that_mode_mostly_changes": ["O6–H27", "P5–H27"], "free_energy_at_25_C_kJ_per_mol": {"ωB97M-V": -14.5, "PBE0-D3(BJ)": -17.6, "r²SCAN-D4": -28.5, "LC-ωPBE-D3(BJ)": -26.2, "ωB97M-V in C-PCM": -27.8}, "energy_without_thermal_terms_by_ωB97M-V_kJ_per_mol": -75.1, "centre": "In2", "centre's_charge": 1.43, "centre's_neighbours": [{"atoms": "In2–P5", "group": "PH₃, which leaves", "length_ang": 2.543, "bond_order": 0.73, "charge": -0.01}, {"atoms": "In2–O1", "group": "OH₂", "length_ang": 2.289, "bond_order": 0.28, "charge": -0.74, "hydrogen_bonds_accepted": 0, "angle_from_the_leaving_atom": 93}, {"atoms": "In2–O3", "group": "OH₂", "length_ang": 2.311, "bond_order": 0.26, "charge": -0.74, "hydrogen_bonds_accepted": 0, "angle_from_the_leaving_atom": 89}, {"atoms": "In2–O4", "group": "OH₂", "length_ang": 2.333, "bond_order": 0.24, "charge": -0.72, "hydrogen_bonds_accepted": 0, "angle_from_the_leaving_atom": 93}, {"atoms": "In2–O11", "group": "OH₂", "length_ang": 2.314, "bond_order": 0.27, "charge": -0.74, "hydrogen_bonds_accepted": 0, "angle_from_the_leaving_atom": 94}, {"atoms": "In2–O13", "group": "OH", "length_ang": 2.085, "bond_order": 0.52, "charge": -0.94, "hydrogen_bonds_accepted": 1, "angle_from_the_leaving_atom": 176}], "other_changing_bonds": [{"atoms": "P5–H27", "length_ang": 1.627, "bond_order": 0.6}, {"atoms": "O6–H27", "length_ang": 1.32, "bond_order": 0.33}]}, {"point": "intermediate 1", "what": "an intermediate with the bond whole, and no new group other than water on the metal", "molecules": "InH₁₂PO₅²⁺ + SO₄²⁻ + H₂O", "free_energy_at_25_C_kJ_per_mol": {"ωB97M-V": -57.9, "PBE0-D3(BJ)": -49.5, "r²SCAN-D4": -61.6, "LC-ωPBE-D3(BJ)": -68.6, "ωB97M-V in C-PCM": -66.9}, "energy_without_thermal_terms_by_ωB97M-V_kJ_per_mol": -127.9, "centre": "In2", "centre's_charge": 1.5, "centre's_neighbours": [{"atoms": "In2–P5", "group": "PH₃, which leaves", "length_ang": 2.661, "bond_order": 0.53, "charge": 0.23}, {"atoms": "In2–O1", "group": "OH₂", "length_ang": 2.239, "bond_order": 0.31, "charge": -0.74, "hydrogen_bonds_accepted": 0, "angle_from_the_leaving_atom": 93}, {"atoms": "In2–O3", "group": "OH₂", "length_ang": 2.238, "bond_order": 0.31, "charge": -0.74, "hydrogen_bonds_accepted": 0, "angle_from_the_leaving_atom": 87}, {"atoms": "In2–O4", "group": "OH", "length_ang": 2.093, "bond_order": 0.52, "charge": -0.94, "hydrogen_bonds_accepted": 1, "angle_from_the_leaving_atom": 100}, {"atoms": "In2–O11", "group": "OH₂", "length_ang": 2.28, "bond_order": 0.28, "charge": -0.74, "hydrogen_bonds_accepted": 0, "angle_from_the_leaving_atom": 93}, {"atoms": "In2–O13", "group": "OH₂", "length_ang": 2.232, "bond_order": 0.31, "charge": -0.74, "hydrogen_bonds_accepted": 0, "angle_from_the_leaving_atom": 173}]}, {"point": "saddle 2", "what": "Between the two ends of its descents, In2–O10 forms.", "unstable_mode_per_cm": "42i", "that_mode_mostly_changes": ["In2–O10"], "free_energy_at_25_C_kJ_per_mol": {"ωB97M-V": -23.1, "PBE0-D3(BJ)": -17.6, "r²SCAN-D4": -24.5, "LC-ωPBE-D3(BJ)": -35.5, "ωB97M-V in C-PCM": -27.3}, "energy_without_thermal_terms_by_ωB97M-V_kJ_per_mol": -98.8, "centre": "In2", "centre's_charge": 1.5, "centre's_neighbours": [{"atoms": "In2–P5", "group": "PH₃, which leaves", "length_ang": 2.57, "bond_order": 0.62, "charge": 0.27}, {"atoms": "In2–O1", "group": "OH₂", "length_ang": 2.21, "bond_order": 0.33, "charge": -0.74, "hydrogen_bonds_accepted": 0, "angle_from_the_leaving_atom": 135}, {"atoms": "In2–O3", "group": "OH", "length_ang": 2.039, "bond_order": 0.64, "charge": -0.98, "hydrogen_bonds_accepted": 0, "angle_from_the_leaving_atom": 121}, {"atoms": "In2–O4", "group": "OH₂", "length_ang": 2.265, "bond_order": 0.29, "charge": -0.74, "hydrogen_bonds_accepted": 0, "angle_from_the_leaving_atom": 88}, {"atoms": "In2–O10", "group": "O(S)", "length_ang": 3.33, "bond_order": 0.05, "charge": -1.03, "hydrogen_bonds_accepted": 1, "angle_from_the_leaving_atom": 58}, {"atoms": "In2–O13", "group": "OH₂", "length_ang": 2.244, "bond_order": 0.3, "charge": -0.75, "hydrogen_bonds_accepted": 0, "angle_from_the_leaving_atom": 88}], "other_imaginary_modes_counted_as_real_per_cm": ["41i"]}, {"point": "intermediate 2", "what": "an intermediate with the bond whole, and a new group other than water on the metal", "molecules": "InH₁₀PSO₈ + 2 H₂O", "free_energy_at_25_C_kJ_per_mol": {"ωB97M-V": -72.0, "PBE0-D3(BJ)": -58.8, "r²SCAN-D4": -72.8, "LC-ωPBE-D3(BJ)": -78.8, "ωB97M-V in C-PCM": -92.6}, "energy_without_thermal_terms_by_ωB97M-V_kJ_per_mol": -145.1, "centre": "In2", "centre's_charge": 1.46, "centre's_neighbours": [{"atoms": "In2–P5", "group": "PH₃, which leaves", "length_ang": 2.646, "bond_order": 0.53, "charge": 0.23}, {"atoms": "In2–O1", "group": "OH₂", "length_ang": 2.279, "bond_order": 0.28, "charge": -0.73, "hydrogen_bonds_accepted": 0, "angle_from_the_leaving_atom": 94}, {"atoms": "In2–O3", "group": "OH", "length_ang": 2.089, "bond_order": 0.53, "charge": -0.95, "hydrogen_bonds_accepted": 1, "angle_from_the_leaving_atom": 98}, {"atoms": "In2–O4", "group": "OH₂", "length_ang": 2.236, "bond_order": 0.31, "charge": -0.76, "hydrogen_bonds_accepted": 0, "angle_from_the_leaving_atom": 93}, {"atoms": "In2–O10", "group": "O(S)", "length_ang": 2.206, "bond_order": 0.36, "charge": -0.99, "hydrogen_bonds_accepted": 0, "angle_from_the_leaving_atom": 85}, {"atoms": "In2–O11", "group": "OH₂", "length_ang": 2.293, "bond_order": 0.27, "charge": -0.73, "hydrogen_bonds_accepted": 0, "angle_from_the_leaving_atom": 172}]}, {"point": "saddle 3", "what": "Between the two ends of its descents, In2–P5 breaks.", "unstable_mode_per_cm": "54i", "that_mode_mostly_changes": ["In2–P5"], "free_energy_at_25_C_kJ_per_mol": {"ωB97M-V": -47.8, "PBE0-D3(BJ)": -31.4, "r²SCAN-D4": -42.5, "LC-ωPBE-D3(BJ)": -49.5, "ωB97M-V in C-PCM": -61.4}, "energy_without_thermal_terms_by_ωB97M-V_kJ_per_mol": -112.7, "centre": "In2", "centre's_charge": 1.58, "centre's_neighbours": [{"atoms": "In2–P5", "group": "PH₃, which leaves", "length_ang": 3.579, "bond_order": 0.13, "charge": 0.09}, {"atoms": "In2–O1", "group": "OH₂", "length_ang": 2.228, "bond_order": 0.31, "charge": -0.74, "hydrogen_bonds_accepted": 0, "angle_from_the_leaving_atom": 115}, {"atoms": "In2–O3", "group": "OH", "length_ang": 2.029, "bond_order": 0.65, "charge": -0.97, "hydrogen_bonds_accepted": 0, "angle_from_the_leaving_atom": 77}, {"atoms": "In2–O4", "group": "OH₂", "length_ang": 2.252, "bond_order": 0.29, "charge": -0.73, "hydrogen_bonds_accepted": 0, "angle_from_the_leaving_atom": 74}, {"atoms": "In2–O10", "group": "O(S)", "length_ang": 2.124, "bond_order": 0.41, "charge": -0.98, "hydrogen_bonds_accepted": 0, "angle_from_the_leaving_atom": 62}, {"atoms": "In2–O11", "group": "OH₂", "length_ang": 2.18, "bond_order": 0.35, "charge": -0.73, "hydrogen_bonds_accepted": 0, "angle_from_the_leaving_atom": 159}]}, {"point": "the products' complex", "molecules": "InH₉SO₉ + H₃P + H₂O", "free_energy_at_25_C_kJ_per_mol": {"ωB97M-V": -75.3, "PBE0-D3(BJ)": -52.5, "r²SCAN-D4": -69.8, "LC-ωPBE-D3(BJ)": -74.7, "ωB97M-V in C-PCM": -90.5}, "energy_without_thermal_terms_by_ωB97M-V_kJ_per_mol": -141.1, "centre": "In2", "centre's_charge": 1.59, "centre's_neighbours": [{"atoms": "In2–P5", "group": "PH₃, which leaves", "length_ang": 4.422, "bond_order": 0, "charge": 0.07}, {"atoms": "In2–O1", "group": "OH₂", "length_ang": 2.228, "bond_order": 0.3, "charge": -0.74, "hydrogen_bonds_accepted": 0}, {"atoms": "In2–O3", "group": "OH", "length_ang": 2.054, "bond_order": 0.6, "charge": -1.0, "hydrogen_bonds_accepted": 0}, {"atoms": "In2–O4", "group": "OH₂", "length_ang": 2.271, "bond_order": 0.28, "charge": -0.73, "hydrogen_bonds_accepted": 0}, {"atoms": "In2–O10", "group": "O(S)", "length_ang": 2.175, "bond_order": 0.38, "charge": -0.99, "hydrogen_bonds_accepted": 0}, {"atoms": "In2–O11", "group": "OH₂", "length_ang": 2.249, "bond_order": 0.28, "charge": -0.71, "hydrogen_bonds_accepted": 0}, {"atoms": "In2–O12", "group": "OH₂", "length_ang": 2.266, "bond_order": 0.28, "charge": -0.73, "hydrogen_bonds_accepted": 0}], "imaginary_modes_counted_as_real_per_cm": ["41i"]}], "barrier": {"at_25_C_kJ_per_mol": {"ωB97M-V": 87.7, "PBE0-D3(BJ)": 72.8, "r²SCAN-D4": 75.4, "LC-ωPBE-D3(BJ)": 69.1, "ωB97M-V in C-PCM": 97.5}, "range_over_the_methods_kJ_per_mol": 28.4, "that_range_as_percent_of_ωB97M-V's_barrier": 32, "by_ωB97M-V_it_runs": "from intermediate 3, a side well that is reached more easily than that top, to saddle 1", "its_parts_by_ωB97M-V_kJ_per_mol": {"energy_in_a_vacuum": 209.0, "the_continuum": -106.1, "zero_point_energy": -16.1, "thermal_enthalpy": -1.7, "minus_T_times_entropy": 2.6}, "the_same_rise_by_the_structures'_B3LYP-D4_kJ_per_mol": 78.7}, "rates": [{"celsius": 25, "barrier_by_ωB97M-V_kJ_per_mol": 87.7, "log10_of_the_rate_per_second_with_1_mol_per_L_of_etchant_with_its_parts_together": {"ωB97M-V": -2.6, "PBE0-D3(BJ)": 0.0, "r²SCAN-D4": -0.4, "LC-ωPBE-D3(BJ)": 0.7, "ωB97M-V in C-PCM": -4.3}}, {"celsius": 80, "barrier_by_ωB97M-V_kJ_per_mol": 88.1, "log10_of_the_rate_per_second_with_1_mol_per_L_of_etchant_with_its_parts_together": {"ωB97M-V": -0.2, "PBE0-D3(BJ)": 1.9, "r²SCAN-D4": 1.5, "LC-ωPBE-D3(BJ)": 2.6, "ωB97M-V in C-PCM": -1.8}}, {"celsius": 160, "barrier_by_ωB97M-V_kJ_per_mol": 88.8, "log10_of_the_rate_per_second_with_1_mol_per_L_of_etchant_with_its_parts_together": {"ωB97M-V": 2.3, "PBE0-D3(BJ)": 3.7, "r²SCAN-D4": 3.4, "LC-ωPBE-D3(BJ)": 4.5, "ωB97M-V in C-PCM": 0.7}}], "other_minima": [{"point": "intermediate 3", "what": "an intermediate with the bond whole, and a new group other than water on the metal", "molecules": "InH₁₀PSO₈ + 2 H₂O", "free_energy_at_25_C_kJ_per_mol": {"ωB97M-V": -102.2, "PBE0-D3(BJ)": -90.3, "r²SCAN-D4": -99.8, "LC-ωPBE-D3(BJ)": -95.3, "ωB97M-V in C-PCM": -124.9}, "energy_without_thermal_terms_by_ωB97M-V_kJ_per_mol": -178.0, "centre": "In2", "centre's_charge": 1.33, "centre's_neighbours": [{"atoms": "In2–P5", "group": "PH₂, which leaves", "length_ang": 2.517, "bond_order": 0.91, "charge": -0.27}, {"atoms": "In2–O1", "group": "OH₂", "length_ang": 2.326, "bond_order": 0.26, "charge": -0.74, "hydrogen_bonds_accepted": 0, "angle_from_the_leaving_atom": 101}, {"atoms": "In2–O3", "group": "OH₂", "length_ang": 2.284, "bond_order": 0.28, "charge": -0.74, "hydrogen_bonds_accepted": 0, "angle_from_the_leaving_atom": 102}, {"atoms": "In2–O4", "group": "OH₂", "length_ang": 2.34, "bond_order": 0.25, "charge": -0.74, "hydrogen_bonds_accepted": 0, "angle_from_the_leaving_atom": 97}, {"atoms": "In2–O9", "group": "O(S)", "length_ang": 2.215, "bond_order": 0.35, "charge": -0.97, "hydrogen_bonds_accepted": 1, "angle_from_the_leaving_atom": 179}, {"atoms": "In2–O13", "group": "OH₂", "length_ang": 2.3, "bond_order": 0.27, "charge": -0.74, "hydrogen_bonds_accepted": 0, "angle_from_the_leaving_atom": 98}]}], "net_reaction": {"about": "That bond's reaction with the neutral reagent, between separate molecules in the continuum with no explicit water, each at 1 mol/L but for water, which is pure. The form of O=S(=O)(O)[O][In]([OH])([OH])<-[OH2] that is used has O(S) and OH₂(In) in place of the named form's OH(In) and OH(S), since none was found that is clearly lower by ωB97M-V. Against eight measured equilibria, ωB97M-V's net reactions are 28 kJ/mol (109%) too favourable for the four in which HF replaces a borate's OH, and 6 (47%) off on average for the rest.", "smiles": "O=S(=O)(O)O + [OH][In]([OH])(<-[OH2])[PH2] >> O=S(=O)(O)[O][In]([OH])([OH])<-[OH2] + P", "free_energy_at_25_C_kJ_per_mol": {"ωB97M-V": -62.7, "PBE0-D3(BJ)": -54.9, "r²SCAN-D4": -59.1, "LC-ωPBE-D3(BJ)": -68.0, "CCSD(T)": -61.0, "ωB97M-V in C-PCM": -38.2}, "energy_without_thermal_terms_by_ωB97M-V_kJ_per_mol": -78.0}, "other_saddles_or_held_points": {"about": "These are the structures' own B3LYP-D4 energies, with no thermal terms, above the reactants' complex. None is on the paths above.", "list": [{"between": ["the reactants' complex", "intermediate 3"], "is_a_saddle": true, "energy_kJ_per_mol": 23.9, "changing_bonds_ang": ["In–O 3.10"]}, {"between": ["intermediate 1", "an intermediate with the bond whole, and a new group other than water on the metal"], "is_a_saddle": true, "energy_kJ_per_mol": 92.5, "changing_bonds_ang": ["In–O 3.29"]}, {"between": ["intermediate 2", "an intermediate with the bond whole, and a new group other than water on the metal"], "is_a_saddle": true, "energy_kJ_per_mol": 96.6, "changing_bonds_ang": ["In–O 2.60", "O–H 1.51", "O–H 1.15", "O–H 1.04", "O–H 1.28"]}, {"between": ["intermediate 3", "intermediate 2"], "is_a_saddle": true, "energy_kJ_per_mol": 105.5, "changing_bonds_ang": ["P–H 1.71", "O–H 1.24"]}]}, "starts_in_the_search": 9560, "series": ["In(OH)₂(H₂O) bound to an element of group V, in which what changes is the group that leaves", "M(OH)₂(H₂O)–PH₂, in which what changes is the element M", "In(OH)₂(H₂O)–PH₂ with each etchant"], "structures_ang": {"the separate cluster": ["O -0.096 2.036 -0.997", "In -0.152 0.070 -0.342", "O -2.199 -0.235 -0.430", "O -0.206 0.541 1.936", "P 1.709 -1.598 -0.503", "H 0.818 2.290 -1.194", "H -2.398 -1.174 -0.298", "H -0.864 1.218 2.169", "H 0.638 0.872 2.288", "H 0.824 -2.685 -0.745", "H 1.926 -1.335 -1.884"], "the reactants' complex": ["O 1.711 -1.159 1.755", "In 1.410 -0.840 -0.519", "O 0.115 -0.209 -2.298", "O 1.106 1.220 0.123", "P 3.479 -1.791 -1.524", "O -2.534 0.759 3.383", "S -1.459 0.373 2.466", "O -0.661 1.562 2.048", "O -0.546 -0.628 3.089", "O -2.046 -0.255 1.222", "O -2.052 0.943 -1.215", "O -0.132 2.886 -1.564", "O -0.458 -1.932 0.000", "H 2.416 -0.598 2.117", "H -0.104 -0.965 -2.868", "H 0.469 1.319 0.898", "H -0.757 0.163 -1.980", "H 2.776 -2.282 -2.658", "H 3.347 -3.002 -0.789", "H -1.108 -1.326 0.488", "H 0.748 1.848 -0.568", "H -2.113 0.576 -0.295", "H -2.936 0.857 -1.602", "H -0.299 3.732 -1.123", "H -0.967 2.372 -1.471", "H 0.887 -0.947 2.286", "H -0.292 -2.678 0.600"], "saddle 1": ["O -0.400 -1.640 -0.692", "In -0.104 0.202 0.635", "O -1.255 1.524 -0.872", "O 0.011 1.993 2.127", "P 2.064 0.840 -0.532", "O 1.756 0.834 -3.460", "S 0.480 0.080 -3.844", "O -0.682 0.883 -3.390", "O 0.478 -0.095 -5.295", "O 0.502 -1.224 -3.133", "O 0.963 -1.073 2.243", "O -1.239 -1.876 3.512", "O -1.907 -0.179 1.610", "H -1.331 -1.911 -0.740", "H -1.049 1.275 -1.819", "H 0.903 2.159 2.475", "H -2.217 1.442 -0.773", "H 2.495 2.067 0.007", "H 3.068 -0.032 -0.071", "H -2.555 -0.529 0.981", "H -0.557 1.875 2.907", "H 0.266 -1.487 2.827", "H 1.478 -1.805 1.866", "H -1.637 -1.239 2.844", "H -1.384 -1.471 4.380", "H -0.103 -1.475 -1.636", "H 1.956 0.864 -2.156"], "intermediate 1": ["O -1.841 -0.350 -0.953", "In 0.026 -0.517 0.272", "O -0.286 1.617 0.871", "O 0.601 -2.412 -0.406", "P -1.319 -1.178 2.470", "O -1.415 3.161 -0.884", "S -1.167 2.833 -2.324", "O 0.290 2.537 -2.496", "O -1.571 3.951 -3.183", "O -1.943 1.599 -2.667", "O 1.985 -0.237 1.404", "O 3.102 -2.454 0.470", "O 1.163 0.308 -1.463", "H -2.652 -0.276 -0.423", "H 0.545 2.050 1.125", "H 2.177 -2.603 0.111", "H -0.721 2.220 0.178", "H -1.380 -2.550 2.772", "H -0.824 -0.627 3.666", "H 0.818 1.167 -1.873", "H 0.030 -3.094 -0.021", "H 2.549 -1.040 1.198", "H 1.884 -0.213 2.369", "H 3.262 -3.177 1.095", "H -2.673 -0.800 2.502", "H -1.874 0.416 -1.620", "H 1.236 -0.332 -2.190"], "saddle 2": ["O -1.746 0.739 -1.246", "In 0.268 0.004 -1.783", "O 0.318 0.228 -3.809", "O -0.746 -2.020 -1.725", "P 2.240 -1.033 -0.501", "O -2.069 0.228 1.268", "S -1.478 -1.131 1.565", "O -1.815 -1.527 2.935", "O -2.025 -2.103 0.573", "O -0.004 -1.040 1.367", "O 1.506 0.644 2.886", "O -0.160 2.292 1.400", "O 0.882 2.004 -0.971", "H -2.440 0.281 -1.749", "H 0.905 0.965 -4.040", "H -1.271 -2.117 -0.867", "H -1.389 -2.128 -2.446", "H 3.429 -1.081 -1.248", "H 2.044 -2.360 -0.098", "H 2.606 -0.344 0.662", "H -1.957 0.576 -0.264", "H 1.279 0.557 3.824", "H 0.972 -0.048 2.423", "H -0.893 1.635 1.406", "H 0.503 1.891 2.010", "H 0.480 2.155 -0.047", "H 0.563 2.735 -1.526"], "intermediate 2": ["O -1.256 2.245 -0.877", "In 0.140 0.779 0.168", "O 1.921 1.824 -0.141", "O 1.164 -1.046 0.955", "P -0.435 1.695 2.583", "O -3.091 0.392 -1.476", "S -2.659 -0.822 -0.743", "O -1.858 -1.696 -1.651", "O -3.780 -1.547 -0.155", "O -1.728 -0.376 0.379", "O 0.327 -0.144 -1.923", "O 3.617 -0.217 0.178", "O 0.130 -3.147 -0.347", "H -0.857 2.655 -1.663", "H 1.930 2.209 -1.031", "H 0.826 -1.868 0.495", "H 2.129 -0.952 0.736", "H -0.784 0.715 3.530", "H -1.530 2.575 2.645", "H -2.023 1.699 -1.207", "H -0.247 -3.818 0.242", "H 0.570 2.416 3.251", "H -0.397 -0.815 -2.032", "H 4.258 -0.020 0.878", "H 3.115 0.634 0.025", "H -0.643 -2.738 -0.802", "H 1.163 -0.631 -2.019"], "saddle 3": ["O 0.168 1.772 -1.832", "In 1.022 0.818 -0.008", "O 2.321 2.320 0.413", "O 1.603 -0.692 1.559", "P -0.200 2.120 3.094", "O -1.819 -1.643 -0.553", "S -1.667 -0.993 0.776", "O -0.785 -1.808 1.639", "O -2.957 -0.719 1.394", "O -0.977 0.357 0.540", "O 1.878 -0.615 -1.410", "O 0.482 -2.794 -1.467", "O -1.631 0.078 -2.713", "H -0.545 1.169 -2.219", "H 0.344 -3.142 -2.361", "H 2.313 -1.290 1.273", "H 0.791 -1.258 1.701", "H -0.018 2.851 4.297", "H -0.582 0.910 3.726", "H -0.257 2.628 -1.657", "H -1.735 -0.566 -1.971", "H -1.523 2.574 2.862", "H 1.953 -0.268 -2.314", "H -0.404 -2.469 -1.169", "H 2.174 2.590 1.334", "H -1.299 -0.446 -3.458", "H 1.350 -1.485 -1.476"], "the products' complex": ["O 1.692 -1.999 -0.439", "In 0.270 -0.931 0.905", "O 0.421 -2.103 2.585", "O -1.298 -2.198 -0.141", "P 0.724 3.467 0.867", "O -0.944 1.880 -2.436", "S -1.230 0.823 -1.474", "O -1.599 -0.454 -2.157", "O -2.289 1.201 -0.512", "O 0.042 0.544 -0.677", "O 1.899 0.472 1.564", "O -1.363 0.327 1.847", "O 0.633 -1.964 -2.857", "H 1.360 -1.983 -1.392", "H 0.804 -2.961 2.349", "H -2.089 -2.351 0.402", "H -1.600 -1.707 -0.951", "H 0.849 3.851 -0.491", "H 0.922 4.762 1.409", "H 2.577 -1.599 -0.448", "H -0.161 -1.394 -2.729", "H -0.691 3.499 0.904", "H 1.646 1.422 1.445", "H -1.868 0.728 1.088", "H -2.003 -0.192 2.361", "H 1.169 -1.510 -3.525", "H 2.127 0.371 2.504"], "intermediate 3": ["O 2.064 -0.846 1.312", "In 0.974 -0.202 -0.639", "O -0.783 0.450 -1.946", "O 1.056 2.034 0.047", "P 2.895 -0.109 -2.263", "O 0.221 0.152 2.994", "S -0.938 0.415 2.116", "O -1.005 1.867 1.782", "O -0.704 -0.330 0.801", "O -2.194 -0.064 2.683", "O -2.258 2.260 -0.665", "O -2.192 -2.383 -0.192", "O 0.367 -2.394 -0.977", "H 2.941 -0.437 1.391", "H -1.371 1.130 -1.498", "H 1.904 2.261 0.461", "H -0.487 0.857 -2.776", "H 3.434 -1.349 -1.818", "H 3.700 0.669 -1.385", "H 0.502 -2.670 -1.899", "H 0.361 2.192 0.735", "H -3.199 2.032 -0.614", "H -1.920 2.175 0.257", "H -1.867 -1.608 0.320", "H -2.433 -3.047 0.472", "H 1.526 -0.505 2.075", "H -0.598 -2.549 -0.775"]}, "run_times": ["search by a learned potential (OrbMol-v2) plus a model of solvation (27 atoms): 690 s on 32 vCPUs (AMD EPYC).", "convergence of saddles, with the descents to their ends, by B3LYP-D4 in C-PCM water, in PySCF, 13 runs (27 atoms): 395 to 1,617 s each on 16 vCPUs (AMD EPYC, Intel Xeon).", "relaxation of the lowest candidates by B3LYP-D4 in C-PCM water, in PySCF, 6 runs (27 atoms): 463 to 643 s each on 16 vCPUs (AMD EPYC, Intel Xeon).", "search by a learned potential (OrbMol-v2) plus a model of solvation, 9 runs (11 to 27 atoms): 60 to 2,918 s each on 16 vCPUs (AMD EPYC, Intel Xeon).", "vibrations by B3LYP-D4 in C-PCM water, in PySCF, 12 runs (27 atoms): 519 to 910 s each on 32 vCPUs (AMD EPYC, Intel Xeon).", "def2-TZVPD single points in PySCF, in four functionals in SMD water, and in ωB97M-V also in C-PCM and a vacuum, 14 runs (27 atoms): 540 to 1,391 s each on 8 vCPUs (AMD EPYC, Intel Xeon).", "relaxation of the lowest candidates by B3LYP-D4 in C-PCM water, in PySCF, 5 runs (4 to 16 atoms): 14 to 240 s each on 4 vCPUs (AMD EPYC).", "vibrations by B3LYP-D4 in C-PCM water, in PySCF, 3 runs (4 to 11 atoms): 8 to 165 s each on 4 vCPUs (AMD EPYC).", "vibrations by B3LYP-D4 in C-PCM water, in PySCF, 4 runs (14 to 16 atoms): 167 to 256 s each on 16 vCPUs (AMD EPYC, Intel Xeon).", "def2-TZVPD single points in PySCF, in four functionals in SMD water, and in ωB97M-V also in C-PCM and a vacuum, 7 runs (4 to 16 atoms): 18 to 322 s each on 4 vCPUs (AMD EPYC).", "search by a learned potential (OrbMol-v2) plus a model of solvation, 2 runs (4 to 7 atoms): 14 to 141 s each on 4 vCPUs (AMD EPYC).", "relaxation of the lowest candidates by B3LYP-D4 in C-PCM water, in PySCF, 2 runs (14 atoms): 185 to 257 s each on 8 vCPUs (AMD EPYC, Intel Xeon)."]}